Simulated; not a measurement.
{"formula": "YbOs2Si2", "space_group": "I4/mmm", "property": "surface energy and work function", "of": {"face": "(1 0 3)", "termination": "Os, with Si at 0.35 Å beneath it as cut"}, "method": {"name": "r²SCAN on a slab", "program": "dft", "known_error": "In our r²SCAN tests on four faces of Fe and Ni, work functions were 0.25 to 1.0 eV too low, and Fe's mean surface energy matched measurement; other magnets' are untested."}, "notes": ["The slab was started in the crystal's magnetic order, and no other was tried at the face.", "Its f electrons can settle in other orbitals than the crystal's, which isn't checked directly. In our tests that moved a metal's surface energy by about 0.1 J/m², and made an oxide's far too high.", "The surface stress is rough: in our test on one face of a metal, it went from 0.8 to 1.9 N/m with the mesh and the thickness.", "The moments are sizes, for each element's outermost atoms, however deep those lie. Each is within a sphere whose radius is about 0.4 of its atom's shortest bond, so a change in that bond at the face changes the value by that alone.", "The slab is bare and stoichiometric. A learned potential (PET-OMat) chose its cut and starting positions, from which r²SCAN relaxed it. A reconstruction may have been missed, and no other thickness was tried.", "The values leave out spin–orbit coupling.", "The remaining notes are on the crystal's structure and ground state.", "r²SCAN binds trivalent Yb too weakly, by about 0.6 eV for each Yb atom beyond its usual error, and divalent YbCl₂ by 0.4, in our tests against measurement. It also puts Yb's filled 4f levels too high, which narrows the gap of a compound of divalent Yb or closes it."], "caution": "The crystal's structure or ground state is in some doubt; see the notes after the results.", "values": {"surface_energy_J_per_m2": 1.92, "work_function_eV": 4.41, "tensile_surface_stress_averaged_over_directions_N_per_m": 0.8, "outer_atoms_move_out_from_slab_middle_A": {"Os": -0.13}, "moment_within_spheres_of_topmost_atoms_μB": {"Yb": 0.28}, "their_moment_within_spheres_in_the_crystal_μB": {"Yb": 0.32}}, "structure": {"cell": {"a": 4.154, "c": 9.635}, "sites": [["Yb", "2a", 0, 0, 0], ["Os", "4d", 0, 0.5, 0.25], ["Si", "4e", 0, 0, 0.3706]], "relaxed_in": "r²SCAN", "starting_structure": "a calculated one from the Materials Project", "slab": {"atoms": 30, "thickness_A": 15.2, "surface_cell": {"a": 4.15, "b": 8.15, "gamma": 104.8}}}, "ground_state": {"method": "r²SCAN", "program": "dft", "energy_above_hull_meV_per_atom": 0, "magnetic_order": "antiferromagnetic", "kind_of_order_is_decided_in_this_method": false}, "notes_on_the_results": {"notes": ["The cut breaks 18.3 Yb–Os (3.18 Å), 12.2 Yb–Si (3.19 Å), 6.1 Os–Os (2.94 Å), 6.1 Os–Si (2.38 Å) and 3.1 Si–Si (2.49 Å) bonds per nm², for the two new faces together.", "The remaining notes are on the crystal's structure and ground state.", "The magnetic order is undecided, since the lowest states are too close to rank with confidence. DFT often gives a metal weak moments that the real one lacks, so this one's may not be real.", "Spin–orbit coupling takes the ground state's density of states at the Fermi level from 1.11 to 1.52 per eV per atom. So large a change may come from a sharp peak, and is then unreliable.", "Spin–orbit coupling takes the ground state's largest spin moment from 0.32 to 0.21 μB."]}, "run_times": {"this_property": ["The learned potential PET-OMat, first guess at the structure, which DFT may not use (10 atoms): 11 s on 4 vCPUs (AMD EPYC).", "The learned potential PET-OMat, screening and relaxations of candidate slabs, 3 runs (at most 96 atoms): from 28 s (1 face) to 2.6 min (12 faces) on 16 vCPUs, summing to 3.5 min.", "r²SCAN relaxation in a fixed cell, 5 runs (spin-polarised, cell with vacuum): from 1.7 min to 3.5 min (both of those: 30 atoms, 45 k-points, 5 steps) on 16 vCPUs (AMD EPYC), summing to 13 min.", "r²SCAN single point, 10 runs (spin-polarised): from 55 s (10 atoms, 1,274 k-points) to 4.1 min (40 atoms, 84 k-points, cell with vacuum) on 16 vCPUs (AMD EPYC), summing to 23 min.", "Together these used 10 vCPU-hours.", "These runs were for 5 cuts of its faces together."]}}